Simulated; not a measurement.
{"formula": "Nb5GaSb2", "space_group": "I4/mcm", "property": "core-level shift in X-ray photoemission", "of": {"line": "Ga 2p", "reference": "gallium, in space group 64"}, "method": {"name": "r²SCAN without spin–orbit coupling, with a core electron lifted to the Fermi level on one atom in a supercell of 48 atoms, and the valence electrons relaxed (ΔSCF). Our own script subtracts the reference crystal's result", "program": "VASP 6.6.1", "known_error": "In our tests on 43 lines of metals it missed the measured shifts by 0.3 eV on average, and Pd's and Pt's in intermetallics were about 0.6 too high."}, "notes": ["A positive shift is a higher binding energy than the reference's. The initial-state part is from the level's depth in the ground state, and the screening part is positive where the hole is screened less well than in the reference. Satellites, vibrations and surfaces are left out.", "The level's depth is from the crystal's own cell, and the screening part from two runs of the supercell with the same settings, with the hole and without. There the hole's atom is a species of its own, and the others may have softer PAW files.", "The reference was calculated at its measured structure."], "values": {"binding_energy_from_the_fermi_level_eV": 1115.92, "binding_energy_shift_eV": -0.48, "initial_state_part_eV": -0.47, "screening_part_eV": -0.01, "counted_from": "the Fermi level", "reference_counted_from": "the Fermi level"}, "structure": {"cell": {"a": 10.588, "c": 5.213}, "sites": [["Nb", "4b", 0, 0.5, 0.25], ["Nb", "16k", 0.0722, 0.2199, 0], ["Ga", "4a", 0, 0, 0.25], ["Sb", "8h", 0.1685, 0.6685, 0]], "relaxed_in": "r²SCAN", "starting_structure": "a calculated one from the Materials Cloud three-dimensional crystals database, as copied in the data set Massive Atomic Diversity"}, "ground_state": {"method": "r²SCAN", "program": "our DFT code", "energy_above_hull_meV_per_atom": 9, "magnetic_order": "none"}, "run_times": {"this_property": ["VASP, r²SCAN ground state with its core levels, 2 runs: 2.0 min (4 atoms, 2,700 k-points) and 10 min (16 atoms, 320 k-points) on 16 vCPUs (AMD EPYC).", "VASP, r²SCAN ΔSCF core-level binding energy from a ground state and a core-hole run, 2 runs: 2.7 min (32 atoms, 36 k-points) and 7.0 min (48 atoms, 3×3×3 k-mesh) on 16 vCPUs (AMD EPYC).", "Together these used 5.8 vCPU-hours.", "Its runs, timed or not, include those on its reference."]}}